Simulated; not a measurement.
{"formula": "CoF2", "space_group": "Fm-3m", "property": "Bader charges", "method": {"name": "r²SCAN+U (U = 2.3 eV on Co), with Bader's analysis of the density", "program": "our DFT code", "known_error": "In our tests on over 100 crystals, our DFT code's and VASP's mean charges of an element differed by 0.01 e in the median, and by about 0.3 e at most, in perchlorates, where our DFT code's match a calculation with all the electrons."}, "notes": ["A Bader charge is not an oxidation state: in a salt it's usually smaller, and in an alloy it also counts how the atoms share the space.", "Our own script averages the atoms' charges, and gives any maximum of the density on a bond between two like atoms of a non-metal or metalloid to those atoms.", "The remaining notes are on the crystal's structure and ground state.", "In our tests on five chlorides and bromides, the gap in r²SCAN with a U was up to 1.5 eV too narrow. We have tested no fluoride, whose gap may be several eV too narrow.", "r²SCAN+U can choose the wrong magnetic order, or give one to a crystal that really has none."], "caution": "The crystal's structure or ground state is in some doubt; see the notes after the results.", "values": {"mean_charges_e": {"Co": 1.57, "F": -0.78}, "mean_basin_volumes_Å3": {"Co": 9.1, "F": 10.9}}, "structure": {"cell": {"a": 4.982}, "sites": [["Co", "4a", 0, 0, 0], ["F", "8c", 0.25, 0.25, 0.25]], "relaxed_in": "r²SCAN+U (U = 2.3 eV on Co)", "starting_structure": "a calculated one from the Materials Cloud three-dimensional crystals database, as copied in the data set Massive Atomic Diversity"}, "ground_state": {"method": "r²SCAN+U", "program": "our DFT code", "energy_above_hull_meV_per_atom": 36, "magnetic_order": "antiferromagnetic"}, "notes_on_the_results": {"notes": ["The remaining notes are on the crystal's structure and ground state.", "The crystal lies 36 meV per atom above another structure of this formula, a measured one (COD 2103614) in space group P4_2/mnm."]}, "run_times": {"this_property": ["Our DFT code, r²SCAN+U single point with Bader charges (12 atoms, 432 k-points, spin-polarised): 26 s on 4 vCPUs (AMD EPYC)."]}}